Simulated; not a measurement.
{"film": "CoSi", "face": "CoSi(100)", "precursor": "Co(tmeda)Cl2", "co_reactants": ["SiH4", "H2"], "abbreviations": {"tmeda": "tetramethylethylenediamine, C6H16N2"}, "about": "A calculated cycle of thermal atomic layer deposition (ALD), in growth on one face of the film itself, so it says nothing of nucleation on another material. Its values are calculated, and use a measurement only where they say so. The precursor and the process may never have been tried, and volatility wasn't calculated. * marks an adsorbed species, (g) a gas and (s) a solid. Formulas show which atoms are joined, and no multiple bonds.", "caveat": "In rev-vdW-DF2's tests of this slab with Cl, CO and an adatom, a finer k-mesh than the energies' moved an energy of adsorption by up to 0.008 eV (0.5%), a wider cell (where the site was the same) by 0.005 eV (0.3%), and more held layers by 0.01 eV (0.7%), where the percentages are of those energies' mean size. The clean slab has no moment in rev-vdW-DF2, but r²SCAN+rVV10 has a magnetic state that is 20 meV an atom lower, which isn't used.", "series": ["Thermal ALD on CoSi(100) with SiH4 and then H2, in which the metal's precursor changes", "Thermal ALD on CoSi(100) from Co(tmeda)Cl2, in which the co-reactant changes", "Thermal ALD from Co(tmeda)Cl2 and SiH4 and then H2, in which the film or its face changes"], "conditions": "Co(tmeda)Cl2 at 10 Pa for 2 s, then SiH4 at 100 Pa for 10 s, then H2 at 100 Pa for 10 s, each followed by 5 s in vacuum.", "method": {"slab": "The slab was cut from the crystal at rev-vdW-DF2's lattice (a = 4.419 Å), and is 7.5 Å thick, with its lowest 50% of atoms held and Co and Si outermost. In rev-vdW-DF2 it had the lowest surface energy, by only 1 to 3%, of 29 endings of 6 low-index faces that aren't polar, each in its smallest cell, at chemical potentials midway between those of the film's equilibria with its two neighbouring solids.", "dft": "Plane-wave PAW DFT in our DFT code. Each adsorbed fragment and each step was calculated alone on a slab about 11 to 14 Å wide. Learned potentials proposed poses and paths, and rev-vdW-DF2 gave the structures and the adsorbates' harmonic vibrations. r²SCAN+rVV10, optB88-vdW and RPBE are single points on those. optB88-vdW is close kin to rev-vdW-DF2, so their agreement shows little. RPBE has no dispersion, and can leave a molecule unbound on those structures, which acts as a false barrier to its landing, so its kinetics means little for bulky precursors. r²SCAN+rVV10 would make this slab a magnet, so for states with a moment it ran without spin, and rev-vdW-DF2's change with spin was added. ", "network": "The steps were listed by rule: the loss of each ligand, the scissions of small fragments, chosen transfers of H and of ligands, and the ways to volatile products. A step outside that list may be faster. A metal complex or silane that any of our cycles doses is taken only in the pose in which it lands, even where a step makes it on the face. Some have a form that is lower by 0.2 to about 2 eV, so such a step can be far too slow. A larger ligand breaks down only by the one or two routes that a rough search with the learned potential PET-MAD found easiest, and takes H in one order. That choice matters: for one Ru precursor, adding other cycles' carbon fragments cut the growth 7 to 600 times, and the precursor's own deposition thousands of times.", "rates": "Harmonic transition-state theory, on the adsorbates' own modes less a saddle's lowest, with those under 50 cm⁻¹ raised to that, and ideal gases with their full entropy. There's no tunnelling, and equivalent paths count once. Diffusion and a molecule's landing in its adsorbed state are assumed to have no barrier. An atom joins or leaves a solid, with no barrier, as a bare adatom. On a flat face a lone one usually lies well above the solid, so the last ligand may leave more easily at a real step or island. A metal atom can also do so with one of the face's O, as at a kink, and in a further run with one halogen. Either can give etching, which may or may not be real. Where DFT's layers of a compound film's own elements, or of Al or Zn, gather into islands, atoms also pass straight between those and the solids, which can speed etching as well as growth, though a step's values are a lone adatom's. Other atoms first have to leave theirs.", "simulation": "Our own mean-field rate equations, with 15 sites a nm² and nothing fitted to measurements, ran from the clean face for up to 100 cycles. Residues can go on building up for thousands, so even a growth that isn't marked as still changing may later fall, or stop. By-products never return, one with a metal, Si or B but no C or H leaves no faster than its vapour pressure in that functional allows (where it isn't also a reactant, and the calculated solids and 100 Pa of O2 can make it up; RPBE's is often many powers of ten above the others', and can give false etching), and the face keeps its structure. In a cycle, residues stay on top and block the face, and a solid that their chemical potentials favour is only noted. The precursor was also run by itself, on the steps that all its cycles on this face share, and once more with its metal's carbides, nitrides, oxides and phosphides free to grow and one atomic layer of the film within reach. Any carbon of its own can also become graphite, with no barrier, in a third such run, and in no other. In those three its own O, and its N except on a nitride, are crowded as its other fragments are. No other solid has a surface of its own, so the model can miss the growth of an oxide that ends a real window. The cycles ended sooner only where they repeated exactly, or were very slow to integrate. Any others are marked as still changing if their deposit varied by over 5% plus 0.005 atoms a nm² in the last 30, unless they swing. A swing's mean can depend on the time steps. The metal and each calculated compound of the film's two elements can grow, with no barrier to nucleation or to mixing, though a bare metal atom reaches a compound only through its pure solid, and one atomic layer of the earlier film can react in each cycle, or in the whole of a reactant's run by itself. Many windows rest on that depth. Si or B that nothing takes up stays adsorbed, so its dose limits itself by assumption. Bare foreign adatoms that are under 1e-20 a site name no solid, unless the face also holds islands of them, or bare carbon chains.", "crowding": "A fragment's binding weakens as in DFT's layers of it, or of one with the same two or more atoms other than H, and steeply beyond the densest, which a small cell can make too sharp for a large ligand. Any other, and NH3, is raised by the layer's spreading pressure times its van der Waals footprint, and if it's volatile by at most its binding. Any attraction in DFT's layers is left out, unless single atoms gather into islands. A gas with a calculated vapour pressure counts as volatile above 1e-4 Pa, a sharp switch that can itself start or stop the growth. Only this cycle's own layers lend their curves, so another cycle on this face may crowd the same fragment differently. A molecule that may lie on top of the layer takes almost no room, so one that evaporates slowly can pile up past a layer. A metal complex's saddle is raised as its reactants are, and any other by the mean of its two sides. There are no hydrogen bonds between unlike species, so NH3 and H2O are hindered too much. In 5678 of our rev-vdW-DF2 calculations of a fragment or a saddle in a layer of another, made after this rule was chosen, the mean rise was 0.52 eV, and 0.80 eV by this rule, whose mean error was 0.50 eV (77% of the rises' mean size). 40% of those layers were of O, CO, Cl or F, and 75% on pure metals. A full layer can jam, since a step's products need their whole size in it, which can give a false lack of growth. Growth can be very sensitive to those sizes: making one residue 7% smaller cut one cycle's a hundredfold, and giving fragments that differ only in H their own sizes, in place of one, moved some onsets by over 200 K, in several functionals alike. The model also assumes that H crowds only H, that bare metal atoms crowd only each other, that a co-reactant's own O, N, halogen, Si, B, Al or Zn species crowd only each other (but for O beside a halide or oxide precursor), and that all the rest crowd each other. In DFT's layers those groups do crowd each other. The assumption stands in for a real layer's defects and for reactions on top of it, so the groups' amounts can add up to more than a real face holds. One further run has a single group. Where a layer was calculated in two cells, and its lone fragment binds more strongly in the wider one than in the narrower, that gain is left out, as is any smaller repulsion."}, "checks_against_measurements": ["This model missed our pass mark against published processes (70% of each outcome right, and temperatures within 50 K, better than guessing their median and 75% in order). So did an earlier version, whose cases guided its changes. It ran at its own doses, on flat faces, and is fitted to no case, but wasn't built blind to any. Growth counted, self-limited or not, at any temperature that the paper tried, unless one foreign solid stayed favoured. The figures are rev-vdW-DF2's. Its new cases are too few for a pass. Of 6 processes that grew the metal, it grew it in 3, but all of those are just old cases with one more dose. In 6 that grew an oxide or a nitride, it grew no metal, but nothing else either. For 7 precursors, its temperatures of decomposition were a mean 219 K from the published ones (42% of the absolute temperature; +162 K with its sign), or 120 K (23%; +40 K) if their carbon can become graphite, against 85 K for guessing their median. Many of the published ones are only upper bounds, and one is disputed. On the old cases, which are no test of the changes, it grew the metal in 19 of the 24 that did (RPBE in 4, and rev-vdW-DF2 in 2 if every adsorbate crowds every other), and wrongly in 3 of the 11 that didn't. It was off by 78 K (16%; +58 K) in 18 lowest reported temperatures of growth, against 47 K for guessing, and by 267 K (50%; +255 K) in 8 of decomposition, or 126 K (24%; +37 K) with graphite, against 86 K. Temperatures outside 50 to 650 °C count as those ends, and without graphite 9 of the 15 precursors didn't decompose below 650 °C. Most of the processes that grew the metal burn the ligands of Ru, Rh or Ir, and none confirms the model's growth from a chloride, or of a silicide or an aluminide.", "Against the tabulated enthalpies of 26 whole reactions of 12 precursors (halides, carbonyls and RuO₄), for each molecule of precursor, the mean absolute error was 1.57 eV (47% of the mean size) in rev-vdW-DF2, 1.59 (47%) in r²SCAN+rVV10, 1.94 (57%) in optB88-vdW and 1.76 (52%) in RPBE. Every one was too far uphill in every method, so the methods' spread doesn't show this error. VASP repeated three of them in all but RPBE, and was a further 0.05 to 0.36 eV uphill (2% to 13% of the error). In rev-vdW-DF2, 93 differences between them of over 0.3 eV (5.1 on average) were 15% off, and 95% had the right sign. So rev-vdW-DF2 missed our pass mark (0.5 eV and 15%). For 3 that burn two precursors' ligands, the mean absolute error was 5.53 eV (8.9% of the mean size) in rev-vdW-DF2, 4.46 (7.1%) in r²SCAN+rVV10, 5.67 (9.1%) in optB88-vdW and 4.88 (7.8%) in RPBE. So rev-vdW-DF2 missed our pass mark (the same).", "Against 15 barriers of small molecules on Ru, Rh, Ir and NiAl, derived from measurements (three are those of functionals that match molecular beams, one of them RPBE), the mean absolute error was 0.41 eV (46% of the mean size) in rev-vdW-DF2, 0.50 (55%) in r²SCAN+rVV10, 0.35 (39%) in optB88-vdW and 0.16 (18%) in RPBE. On average rev-vdW-DF2 put the 7 from the gas 0.56 eV (77%) too low, the 5 splittings on the surface 0.29 eV (31%) too low and the 3 recombinations 0.28 eV (22%) too high. In rev-vdW-DF2, 29 differences between them of over 0.2 eV (0.87 on average) were 58% off, and 86% had the right sign. So rev-vdW-DF2 missed our pass mark (0.2 eV and 25%, with differences under 50% off and 85% right in sign). RPBE met it. Trends between faces are barely tested. No measured case had a halogen, a precursor or a large ligand, or was on Mo or a silicide.", "Against 9 binding energies of H, O and small molecules on Ru, Rh and Ir, derived from measurements, the mean absolute error was 0.33 eV (29% of the mean size) in rev-vdW-DF2, 0.49 (43%) in r²SCAN+rVV10, 0.33 (29%) in optB88-vdW and 0.29 (25%) in RPBE. In rev-vdW-DF2, all of them were too strong. RPBE's error is mostly that of NH₃ and two alkanes, which it binds too weakly or not at all. In rev-vdW-DF2, 7 differences between them of over 0.2 eV (0.61 on average) were 25% off, and 100% had the right sign. So rev-vdW-DF2 missed our pass mark (0.2 eV and 25%, with differences under 50% off and 85% right in sign). Trends between faces are barely tested. No measured case had a halogen, a precursor or a large ligand, or was on Mo or a compound."], "this_network": {"fragments": 80, "steps": {"with a saddle": 116, "with no saddle on their lowest proposed path": 3, "with an estimated top": 2, "dropped, since a fragment of theirs falls apart by itself": 1}, "layers": 18}, "how_steps_are_given": "Each functional's list is the reaction energy and the barrier (electronic, in eV), and log10 of the rate constant per second at 200, 300 and 400 °C. All are for the bare face, and count from reactants that lie apart, so crowding changes them. A rate is the constant times each reactant's coverage, and a landing's is for one site at its dose's pressure. The bonds and the prefactor are rev-vdW-DF2's, and the prefactor goes with the electronic barrier at 300 °C. The lists of fastest steps rank only scissions, chosen transfers and desorption, and not additions or most other reverse steps, which may be faster.", "cycle": {"simulation": "rev-vdW-DF2's at 250 °C", "outcome": "self-limited growth, off the film's composition; a dose converts or removes nearly all of the main solid within reach, so the amounts may depend on that assumed depth", "its last cycle's balance for each Co atom, to two figures, without traces but with side reactions, which an endless supply of gas can make huge": "Co(tmeda)Cl2(g) + 2.8 SiH4(g) → CoSi2(s) + 0.95 tmeda(g) + 0.4 SiHCl3(g) + 0.32 SiCl2(g) + 0.092 C2H4(g) + 0.066 SiH3Cl(g) + 0.098 HCN(g) + 5.4 H2(g) + 0.089 HCl(g)", "route": "One closed route along that cycle's net flows, for one unit of CoSi2. Others run beside it, so its net reaction needn't be the balance. On balance this route takes up no H2.", "net": {"reaction": "Co(tmeda)Cl2(g) + 8/3 SiH4(g) → CoSi2(s) + tmeda(g) + 2/3 SiHCl3(g) + 5 H2(g)", "electronic energy, and free energy at 200, 300 and 400 °C with each gas at 1 bar, in eV": {"rev-vdW-DF2": [-2.81, -4.5, -4.81, -5.12], "r²SCAN+rVV10": [-1.84, -3.53, -3.83, -4.15], "optB88-vdW": [-2.25, -3.94, -4.24, -4.56], "RPBE": [-2.19, -3.88, -4.18, -4.5]}, "agreement": "The functionals agree on the sign at 300 °C, where they differ by up to 0.98 eV, or 23% of its mean size.", "by_other_methods": {"about": "Enthalpy at 298 K, partly from measurement. The gases and the solid's free atoms are in each method, in Gaussians, with rev-vdW-DF2's vibrations. The atoms condense by their elements' measured enthalpies of sublimation (CRC Handbook, 2000), and a compound forms from its elements in rev-vdW-DF2. It has no spin–orbit coupling, whose lowering of a heavy atom would put deposition further downhill. No rate or simulation uses it. Against the tabulated enthalpies of 12 reductions of gaseous halides and oxides by H₂, the mean absolute error was 0.46 eV (20% of the mean size) in ωB97M-V, 0.55 (23%) in ωB97M(2) and 0.35 (15%) in CCSD(T). So ωB97M-V missed our pass mark (0.5 eV and 15%). On the 26 reactions by which the slabs' methods were checked, the mean absolute error was 0.72 eV (21% of the mean size) in ωB97M-V, 0.85 (25%) in ωB97M(2) and 0.32 (9.4%) in CCSD(T). On the 3 that burn ligands, the mean absolute error was 1.68 eV (2.7% of the mean size) in ωB97M-V, 1.68 (2.7%) in ωB97M(2) and 0.32 (2.1%) in CCSD(T) (on the 1 that gave a value). No scored case had Rh or Ir. The double hybrid ωB97M(2) can break down on Ni and Co complexes: it gives 4.0 eV for Ni(CO)4 → Ni + 4 CO, over twice CCSD(T)'s 1.9. No scored case had Co.", "enthalpy_at_25_°C_eV": {"ωB97M-V": -2.02, "ωB97M(2)": -1.82}}}, "doses": [{"dose": "Co(tmeda)Cl2", "sum": "5/3 CoSi2(s) + Co(tmeda)Cl2(g) → 8/3 CoSi(s) + tmeda(g) + 2/3 SiCl3*", "steps": [{"step": "Co(tmeda)Cl2(g) → Co(tmeda)Cl2*", "rev-vdW-DF2": [-3.72, 0.0, 3.7, 3.7, 3.6], "r²SCAN+rVV10": [-3.18, 0.0, 3.7, 3.7, 3.6], "optB88-vdW": [-3.66, 0.0, 3.7, 3.7, 3.6], "RPBE": [-1.14, 0.0, 3.7, 3.7, 3.6]}, {"step": "Co(tmeda)Cl2* → CoCl2* + tmeda*", "note": "Its lowest proposed path only rose, with no saddle, so the barrier is a lower bound for that path.", "rev-vdW-DF2": [-0.19, 0.11, 12.3, 12.5, 12.6], "r²SCAN+rVV10": [-0.17, 0.16, 11.8, 12.0, 12.2], "optB88-vdW": [-0.14, 0.1, 12.5, 12.6, 12.7], "RPBE": [-0.18, 0.0, 13.0, 13.1, 13.1], "log10_prefactor": 13.5}, {"step": "tmeda* → tmeda(g)", "rev-vdW-DF2": [2.02, 2.02, -0.6, 2.9, 5.3], "r²SCAN+rVV10": [2.29, 2.29, -3.5, 0.5, 3.3], "optB88-vdW": [2.11, 2.11, -1.5, 2.1, 4.7], "RPBE": [0.14, 0.14, 13.0, 13.1, 13.1], "log10_prefactor": 20.7}, {"step": "CoCl2* → CoCl* + Cl*", "rev-vdW-DF2": [0.65, 6.1, 7.3, 8.1], "r²SCAN+rVV10": [0.59, 0.76, 4.9, 6.3, 7.3], "optB88-vdW": [0.45, 0.64, 6.2, 7.4, 8.2], "RPBE": [0.29, 0.5, 7.6, 8.5, 9.2], "bonds_at_the_saddle": "Co–Cl 3.15 Å", "log10_prefactor": 13.0}, {"step": "CoCl* → Co* + Cl*", "rev-vdW-DF2": [0.78, 0.8, 4.3, 5.8, 6.8], "r²SCAN+rVV10": [0.9, 0.92, 3.1, 4.7, 5.9], "optB88-vdW": [0.78, 0.79, 4.4, 5.8, 6.9], "RPBE": [0.73, 0.74, 4.9, 6.3, 7.2], "bonds_at_the_saddle": "Co–Cl 3.19 Å", "log10_prefactor": 12.8}, {"step": "Co* → Co(s)", "note": "r²SCAN+rVV10's energy is left out, since the adatom's borrowed change with spin wouldn't cancel against the solid's own. That functional's simulation still uses it.", "reaction_energy_eV": {"rev-vdW-DF2": -1.12, "optB88-vdW": -1.08, "RPBE": -0.96}}, {"step": "SiCl2* + Cl* → SiCl3*", "times": "2/3", "rev-vdW-DF2": [-0.05, 0.07, 12.1, 12.2, 12.3], "r²SCAN+rVV10": [0.08, 0.17, 11.0, 11.3, 11.5], "optB88-vdW": [-0.19, 0.0, 13.0, 13.1, 13.1], "RPBE": [-0.22, 0.0, 13.0, 13.1, 13.1], "bonds_at_the_saddle": "Cl–Si 2.69 Å", "log10_prefactor": 12.8}, {"step": "SiCl* + Cl* → SiCl2*", "times": "2/3", "rev-vdW-DF2": [0.06, 0.29, 9.2, 9.8, 10.2], "r²SCAN+rVV10": [-0.01, 0.22, 10.1, 10.5, 10.8], "optB88-vdW": [0.06, 0.28, 9.3, 9.9, 10.2], "RPBE": [0.01, 0.2, 10.2, 10.6, 10.9], "bonds_at_the_saddle": "Cl–Si 3.58 Å", "log10_prefactor": 12.4}, {"step": "CoSi2(s) → CoSi(s) + Si*", "times": "8/3", "reaction_energy_eV": {"rev-vdW-DF2": 0.09, "r²SCAN+rVV10": 0.16, "optB88-vdW": 0.17, "RPBE": 0.09}}, {"step": "1/2 Co(s) + Si* → 1/2 CoSi2(s)", "times": "2", "reaction_energy_eV": {"rev-vdW-DF2": -0.59, "r²SCAN+rVV10": -0.55, "optB88-vdW": -0.58, "RPBE": -0.57}}, {"step": "Cl* + Si* → SiCl*", "times": "2/3", "rev-vdW-DF2": [-0.03, 0.06, 11.9, 12.1, 12.1], "r²SCAN+rVV10": [0.03, 0.13, 11.2, 11.4, 11.6], "optB88-vdW": [-0.04, 0.05, 12.0, 12.1, 12.2], "RPBE": [0.03, 0.12, 11.3, 11.5, 11.7], "bonds_at_the_saddle": "Si–Cl 3.07 Å", "log10_prefactor": 12.6}]}, {"dose": "SiH4", "sum": "8/3 CoSi(s) + 2/3 SiCl3* + 8/3 SiH4(g) → 8/3 CoSi2(s) + 2/3 SiHCl3(g) + 5 H2(g)", "steps": [{"step": "SiH4(g) → SiH4*", "times": "8/3", "rev-vdW-DF2": [-1.07, 0.0, 5.2, 5.1, 5.1], "r²SCAN+rVV10": [-1.32, 0.0, 5.2, 5.1, 5.1], "optB88-vdW": [-0.95, 0.0, 5.2, 5.1, 5.1], "RPBE": [-0.51, 0.0, 5.2, 5.1, 5.1]}, {"step": "SiH4* → SiH3* + H*, with no saddle by assumption", "times": "8/3", "note": "Many starts of SiH4* fell apart as they relaxed on the learned potential PET-MAD, so the simulation lets it split and rejoin with no saddle, beside any path that has one. DFT didn't test that.", "reaction_energy_eV": {"rev-vdW-DF2": -0.36, "r²SCAN+rVV10": -0.41, "optB88-vdW": -0.27, "RPBE": -0.25}}, {"step": "SiH3* → SiH2* + H*", "times": "8/3", "rev-vdW-DF2": [0.04, 0.2, 11.6, 11.9, 12.1], "r²SCAN+rVV10": [-0.02, 0.16, 12.1, 12.3, 12.5], "optB88-vdW": [0.09, 0.25, 11.1, 11.5, 11.8], "RPBE": [0.06, 0.18, 11.8, 12.1, 12.3], "bonds_at_the_saddle": "Si–H 2.28 Å", "log10_prefactor": 13.7}, {"step": "SiH2* → SiH* + H*", "times": "8/3", "rev-vdW-DF2": [0.24, 0.24, 11.4, 11.8, 12.0], "r²SCAN+rVV10": [0.4, 0.4, 9.8, 10.5, 11.0], "optB88-vdW": [0.25, 0.25, 11.4, 11.8, 12.0], "RPBE": [0.24, 0.24, 11.3, 11.7, 11.9], "bonds_at_the_saddle": "Si–H 2.51 Å", "log10_prefactor": 13.9}, {"step": "SiH* → Si* + H*", "times": "8/3", "rev-vdW-DF2": [-0.04, 0.01, 12.9, 12.9, 13.0], "r²SCAN+rVV10": [-0.05, 0.0, 13.0, 13.1, 13.1], "optB88-vdW": [-0.04, 0.03, 12.7, 12.8, 12.8], "RPBE": [-0.05, 0.02, 12.9, 12.9, 13.0], "bonds_at_the_saddle": "Si–H 2.17 Å", "log10_prefactor": 13.1}, {"step": "SiCl3* + H* → SiHCl3*", "times": "2/3", "note": "In DFT further bonds parted beyond its top.", "rev-vdW-DF2": [7.7, 8.7, 9.3], "r²SCAN+rVV10": [0.49, 0.49, 7.4, 8.4, 9.2], "optB88-vdW": [0.45, 0.6, 6.5, 7.6, 8.4], "RPBE": [0.65, 0.68, 5.5, 6.8, 7.7], "bonds_at_the_saddle": "Si–H 2.49 Å", "log10_prefactor": 12.8}, {"step": "SiHCl3* → SiHCl3(g)", "times": "2/3", "rev-vdW-DF2": [4.6, 6.6, 8.0], "r²SCAN+rVV10": [1.27, 1.27, 3.8, 6.0, 7.5], "optB88-vdW": [1.19, 1.19, 4.6, 6.6, 8.0], "RPBE": [-0.01, 0.0, 13.0, 13.1, 13.1], "log10_prefactor": 17.1}, {"step": "CoSi(s) + Si* → CoSi2(s)", "times": "8/3", "reaction_energy_eV": {"rev-vdW-DF2": -0.09, "r²SCAN+rVV10": -0.16, "optB88-vdW": -0.17, "RPBE": -0.09}}, {"step": "2 H* → H2*", "times": "5", "rev-vdW-DF2": [-0.21, 0.22, 11.6, 12.0, 12.3], "r²SCAN+rVV10": [-0.26, 0.16, 12.2, 12.5, 12.7], "optB88-vdW": [-0.2, 0.26, 11.1, 11.6, 11.9], "RPBE": [-0.21, 0.26, 11.1, 11.6, 11.9], "bonds_at_the_saddle": "H–H 1.97 Å", "log10_prefactor": 13.9}, {"step": "H2* → H2(g)", "times": "5", "rev-vdW-DF2": [0.66, 0.66, 8.5, 9.6, 10.3], "r²SCAN+rVV10": [0.83, 0.83, 6.6, 8.0, 9.0], "optB88-vdW": [0.59, 0.59, 9.2, 10.2, 10.8], "RPBE": [0.44, 0.44, 10.8, 11.5, 11.9], "log10_prefactor": 15.3}]}]}, "competing_reactions": {"fastest_steps_of_each_reactant_and_ligand": {"Co(tmeda)Cl2*": [{"step": "Co(tmeda)Cl2* → CoCl2* + tmeda*", "values": "as above"}, {"step": "Co(tmeda)Cl2* → Co(tmeda)Cl* + Cl*", "rev-vdW-DF2": [0.22, 0.22, 11.0, 11.5, 11.7], "r²SCAN+rVV10": [0.25, 0.25, 10.7, 11.2, 11.4], "optB88-vdW": [0.26, 0.26, 10.6, 11.2, 11.6], "RPBE": [0.07, 0.13, 11.3, 11.6, 11.7], "bonds_at_the_saddle": "Co–Cl 3.27 Å", "log10_prefactor": 13.4}, {"step": "Co(tmeda)Cl2* + Si* → Co(tmeda)Cl* + SiCl*", "rev-vdW-DF2": [0.19, 0.37, 8.8, 9.5, 10.0], "r²SCAN+rVV10": [0.28, 0.43, 8.2, 9.0, 9.6], "optB88-vdW": [0.22, 0.37, 8.8, 9.5, 10.0], "RPBE": [0.1, 0.3, 9.6, 10.2, 10.6], "bonds_at_the_saddle": "Co–Cl 3.67 Å, Cl–Si 2.16 Å", "log10_prefactor": 12.8}, {"step": "Co(tmeda)Cl2* → Co(tmeda)Cl2(g)", "rev-vdW-DF2": [3.72, 3.72, -17.7, -11.0, -6.3], "r²SCAN+rVV10": [3.18, 3.18, -12.0, -6.3, -2.3], "optB88-vdW": [3.66, 3.66, -17.1, -10.5, -5.9], "RPBE": [1.14, 1.14, 9.7, 11.6, 13.0], "log10_prefactor": 21.7}], "SiH4*": [{"step": "SiH4* → SiH3* + H*", "rev-vdW-DF2": [-0.36, 0.09, 12.0, 12.1, 12.2], "r²SCAN+rVV10": [-0.41, 0.17, 11.1, 11.4, 11.6], "optB88-vdW": [-0.27, 0.07, 12.2, 12.3, 12.4], "RPBE": [-0.25, 0.11, 11.7, 11.9, 12.0], "bonds_at_the_saddle": "Si–H 1.93 Å", "log10_prefactor": 12.9}, {"step": "SiH4* + Cl* → SiH3* + HCl*", "rev-vdW-DF2": [0.57, 0.66, 6.0, 7.2, 8.0], "r²SCAN+rVV10": [0.58, 0.71, 5.5, 6.8, 7.7], "optB88-vdW": [0.67, 0.69, 5.8, 7.0, 7.8], "RPBE": [0.63, 0.68, 5.8, 7.0, 7.9], "bonds_at_the_saddle": "Si–H 2.12 Å, H–Cl 1.43 Å", "log10_prefactor": 13.0}, {"step": "SiH4* → SiH4(g)", "rev-vdW-DF2": [1.07, 1.07, 4.8, 6.7, 8.0], "r²SCAN+rVV10": [1.32, 1.32, 2.1, 4.5, 6.1], "optB88-vdW": [0.95, 0.95, 6.0, 7.7, 8.9], "RPBE": [0.51, 0.51, 10.7, 11.6, 12.1], "log10_prefactor": 16.1}], "H2*": [{"step": "H2* → 2 H*", "rev-vdW-DF2": [0.21, 0.43, 9.6, 10.2, 10.7], "r²SCAN+rVV10": [0.26, 0.42, 9.6, 10.3, 10.7], "optB88-vdW": [0.2, 9.2, 9.9, 10.4], "RPBE": [0.21, 9.1, 9.8, 10.4], "bonds_at_the_saddle": "H–H 1.97 Å", "log10_prefactor": 14.0}, {"step": "H2* → H2(g)", "values": "as above"}, {"step": "H2* + Cl* → HCl* + H*", "note": "Its lowest proposed path had no saddle. Any further barrier is the height of a pose on that path over the lowest one.", "rev-vdW-DF2": [1.14, 1.14, 1.8, 3.9, 5.5], "r²SCAN+rVV10": [1.26, 1.26, 0.6, 2.9, 4.6], "optB88-vdW": [1.14, 1.14, 1.8, 4.0, 5.5], "RPBE": [1.1, 1.13, 2.2, 4.3, 5.8], "log10_prefactor": 14.0}], "tmeda*": [{"step": "tmeda* → CH3N(CH2)CH2CH2N(CH3)CH3* + H*", "rev-vdW-DF2": [0.27, 0.78, 5.9, 7.1, 8.0], "r²SCAN+rVV10": [0.24, 0.77, 6.0, 7.2, 8.0], "optB88-vdW": [0.31, 0.88, 4.7, 6.2, 7.2], "RPBE": [0.29, 0.87, 4.9, 6.3, 7.3], "bonds_at_the_saddle": "C–H 1.52 Å", "log10_prefactor": 13.9}, {"step": "tmeda* → tmeda(g)", "values": "as above"}]}, "the_precursor_alone": {"about": "One dose and purge of the precursor on the clean face at 400 °C, in rev-vdW-DF2's simulation.", "gases_given_off_less_taken_up_per_nm2": {"Co(tmeda)Cl2(g)": -18, "tmeda(g)": 17, "SiCl4(g)": 7.3, "H2(g)": 5.3, "HCN(g)": 1.7, "C2H4(g)": 0.33, "C2H2(g)": 0.28}, "left_on_each_nm2": {"CoCl2*": 2.9, "Cl*": 0.23, "Co*": 0.12, "CN*": 0.069}, "one_of_its_routes": "Co(tmeda)Cl2(g) → CoCl2* + tmeda(g)", "steps": [{"step": "Co(tmeda)Cl2(g) → Co(tmeda)Cl2*", "values": "as above"}, {"step": "Co(tmeda)Cl2* → CoCl2* + tmeda*", "values": "as above"}, {"step": "tmeda* → tmeda(g)", "values": "as above"}]}, "by_thermodynamics": {"about": "Each reactant's most favourable overall reaction by itself or with the film, whatever its rate, among the calculated solids and this network's gases, by rev-vdW-DF2's free energy at 300 °C.", "Co(tmeda)Cl2": {"reaction": "5 CoSi(s) + Co(tmeda)Cl2(g) → 3 Co2Si(s) + 1/2 Si3N4(s) + 2 C(s) + 1/2 SiCl4(g) + 4 CH4(g)", "electronic energy, and free energy at 200, 300 and 400 °C with each gas at 1 bar, in eV": {"rev-vdW-DF2": [-5.23, -7.78, -8.22, -8.65], "r²SCAN+rVV10": [-5.0, -7.55, -7.98, -8.42], "optB88-vdW": [-5.68, -8.23, -8.67, -9.1], "RPBE": [-5.0, -7.55, -7.98, -8.42]}, "agreement": "The functionals agree on the sign at 300 °C, where they differ by up to 0.69 eV, or 8% of its mean size."}, "SiH4": {"reaction": "CoSi(s) + SiH4(g) → CoSi2(s) + 2 H2(g)", "electronic energy, and free energy at 200, 300 and 400 °C with each gas at 1 bar, in eV": {"rev-vdW-DF2": [-0.4, -0.92, -1.02, -1.12], "r²SCAN+rVV10": [-0.43, -0.95, -1.04, -1.14], "optB88-vdW": [-0.32, -0.84, -0.93, -1.04], "RPBE": [-0.15, -0.67, -0.77, -0.87]}, "agreement": "The functionals agree on the sign at 300 °C, where they differ by up to 0.27 eV, or 29% of its mean size."}, "H2": "none"}, "decomposition_in_the_gas": {"method": "Single points in Gaussian bases in our DFT code, on PBE0-D3(BJ) structures, for the single steps that a search with the learned potential OrbMol-v2 found likeliest. Saddles have transition-state theory's rates, and bonds that break without one a ceiling, from rejoining at every collision. The rates are for 10 Pa of the vapour in 100 Pa of N2, and are forward ones alone, so less is lost where the products rejoin. Surfaces, chains and routes of several steps aren't counted, and can be far faster. Against 5 measured rates of silanes' and aluminium alkyls' eliminations at high pressure, the rates were off by a mean factor of 18.1 in ωB97M-V, 19.8 in PBE0-D3(BJ) and 86.0 in r²SCAN-D4. As free-energy barriers, in ωB97M-V, 8 differences between them of over 0.2 eV (0.68 on average) were 29% off, and 100% had the right sign. So ωB97M-V missed our pass mark (tenfold, with differences under 50% off and 85% right in sign). No transition metal's rate was checked, nor the slowing at low pressure. These rates aren't in the simulation.", "Co(tmeda)Cl2": {"fastest_at_400_°C": "Co(tmeda)Cl2 → CoCl2 + tmeda", "doubts": ["Some of these results are doubtful; see the notes after them."], "log10 of a ceiling on the calculated channels' forward rate per second at 200, 300 and 400 °C": {"ωB97M-V": [-4.8, -0.8, 2.1], "PBE0-D3(BJ)": [-4.5, -0.5, 2.3], "r²SCAN-D4": [-4.4, -0.4, 2.4], "ωB97M(2)": [-6.2, -1.9, 1.1], "CCSD(T)": [-8.2, -3.5, -0.3]}, "notes_on_the_results": {"doubts": ["ωB97M-V's energy of Co(tmeda)Cl2 → CoCl2 + tmeda is 30 kJ/mol below CCSD(T)'s 259 (both electronic), so the main value is unsure."]}}, "SiH4": {"fastest_at_400_°C": "SiH4 → SiH2 + H2", "doubts": ["This molecule is one of the check's. At 837 °C and high pressure, ωB97M-V's rate for single molecules is 7.4 times too slow."], "log10 of the calculated channels' forward rate per second at 200, 300 and 400 °C": {"ωB97M-V": [-13.9, -9.4, -6.3], "PBE0-D3(BJ)": [-14.8, -10.2, -6.9], "r²SCAN-D4": [-15.2, -10.5, -7.2], "ωB97M(2)": [-14.9, -10.2, -7.0], "CCSD(T)": [-14.4, -9.8, -6.7]}}, "H2": {"fastest_at_400_°C": "H2 → 2 H", "log10 of a ceiling on the calculated channels' forward rate per second at 200, 300 and 400 °C": {"ωB97M-V": [-39.8, -31.6, -25.8], "PBE0-D3(BJ)": [-38.0, -30.1, -24.5], "r²SCAN-D4": [-39.4, -31.3, -25.6], "ωB97M(2)": [-39.8, -31.6, -25.8], "CCSD(T)": [-40.2, -31.9, -26.1]}}}}, "simulated_growth": {"about": "Simulated every 25 °C. Growth is the metal's atoms a nm² in the last cycle, and counts from 0.15. It's unlimited, as in chemical vapour deposition, if it's over 30 or if a dose of the precursor by itself still deposits over a quarter as much after 200 to 1,900 s of it, on the shared steps, which lack any traps or routes that this cycle's add. That deposit may then still be changing, by tenfold or more. What one reactant deposits otherwise is named at about that share, and etching is a net loss of the metal. Such rates assume an endless supply of gas. Self-limited growth needn't be saturated, since the cycle may clear the residues that stop a reactant by itself. A window is where growth is self-limited, the metal's share of the deposit is within 9 at.% of the film's, the precursor doesn't go on depositing with its residues, and no foreign solid is named. One is named only if it's favoured at the end of every dose (in unlimited growth, of the precursor's), among the elements and the incomplete set of compounds, nearly all binary, that were calculated. The face also has to hold over one atom a nm² of each of its foreign elements, even if only in whole ligands, so a solid may be favoured within a window too. Of several, the one that gains most for each of its atoms is named, though another may be more stable. All four functionals put every checked deposition from a halide, a carbonyl or RuO4 too far uphill, by about half of its enthalpy's mean size, so a lack of growth, or etching, may be false even where they agree.", "doubt": "At 50 °C in RPBE the deposit's ratio of Si to Co is over an eighth off 1, so some or all of it is another silicide or the metal, though it counts as CoSi. Any metal from the precursor by itself grows at this compound face's rates, though it would soon cover the face, so such growth may be false. As the precursor lands, a ligand already lets go of much of its hold on the metal, so its binding includes that, and its first barriers aren't those of the whole molecule. Whether a search finds such a form is partly chance, and can make similar precursors' binding differ by over 2 eV. The precursor's carbon has no sink in the model's main runs, so any that stays shuts the face, and limits the growth by assumption. A lack of deposition by the precursor alone, or a window's upper end, is therefore no sign that it's stable. In the other limit, if its carbon can also become graphite with no barrier, which may be too easy, the precursor alone first goes on depositing at 525 °C in rev-vdW-DF2. Only bare C atoms and chains become graphite, so any other fragments can jam the face, and delay that by over 100 K. In rev-vdW-DF2 at 250 to 400 °C a dose converts or removes nearly all of the main solid in the one layer within reach, so with a deeper reach it might go on.", "rev-vdW-DF2": {"outcomes": {"50 to 75 °C": "no growth of CoSi", "100 to 225 °C": "self-limited growth, off the film's composition", "250 to 375 °C": "self-limited growth, off the film's composition; a dose converts or removes nearly all of the main solid within reach, so the amounts may depend on that assumed depth", "400 to 650 °C": "unlimited growth, off the film's composition, with solid C favoured; a dose converts or removes nearly all of the main solid within reach, so the amounts may depend on that assumed depth"}, "°C": [100, 150, 200, 250, 300, 350, 400], "Co in a cycle": [0.3, 1.7, 9.1, 14, 24, 45], "Si in a cycle": [0.61, 3.4, 18, 29, 32, 48, 90], "Co from the precursor alone, with no sink for its carbon": [0, 0.019, 0.018, 0.01, 0, 0, 0], "Co from the precursor alone, if its residues can form solids, and its carbon graphite, with no barrier": [0, 0.018, 0.019, 0.012, 0, 0, 0], "C left in broken ligands by its first dose": [0.14, 1.1, 2.1, 2.3, 2.2, 2.4, 2.5], "at_75_°C_where_the_cycles_give_no_growth": {"left_on_each_nm2": {"Si*": 15, "CoCl2*": 3.6, "Cl*": 0.052}, "most_limiting_step": "CoCl* → Co* + Cl*, in the dose and purge of H2. Its barrier on the bare face is 0.80 eV. Made ten times faster both ways, it raises the growth a few cycles later from 0.097 to 0.22, the most of 14 tried that pile up no residue. Over the last 20 of 200 more cycles the mean growth is 0.22 with that haste, and 0.097 without. It makes a bare adatom, which real growth may not need."}}, "r²SCAN+rVV10": {"°C": [100, 150, 200, 250, 300, 350, 400], "Co from the precursor alone, with no sink for its carbon": [0, 0, 0.0057, 0.02, 0.025, 0, 0.0061], "Co from the precursor alone, if its residues can form solids, and its carbon graphite, with no barrier": [0, 0, 0.0057, 0.02, 0.025, 0, 0.0076], "C left in broken ligands by its first dose": [0.54, 1.1, 1.3, 1.8, 2.5, 3.3], "at_100_°C_where_the_cycles_give_no_growth": {"left_on_each_nm2": {"Si*": 15, "CoCl2*": 3.6}, "most_limiting_step": "CoCl* → Co* + Cl*, in the dose and purge of H2. Its barrier on the bare face is 0.92 eV. Made ten times faster both ways, it raises the growth a few cycles later from 0.065 to 0.13, the most of 11 tried that pile up no residue. Over the last 20 of 200 more cycles the mean growth is 0.13 with that haste, and 0.065 without. It makes a bare adatom, which real growth may not need."}}, "optB88-vdW": {"outcomes": {"50 °C": "no growth of CoSi", "75 to 225 °C": "self-limited growth, off the film's composition", "250 to 350 °C": "self-limited growth, off the film's composition; a dose converts or removes nearly all of the main solid within reach, so the amounts may depend on that assumed depth", "375 to 650 °C": "unlimited growth, off the film's composition, with solid C favoured; a dose converts or removes nearly all of the main solid within reach, so the amounts may depend on that assumed depth"}, "°C": [100, 150, 200, 250, 300, 350, 400], "Co in a cycle": [0.57, 2.7, 8.8, 15, 21, 27, 42], "Si in a cycle": [1.1, 5.1, 18, 30, 42, 55, 84], "Co from the precursor alone, with no sink for its carbon": [0, 0, 0.011, 0.011, 0, 0, 0], "Co from the precursor alone, if its residues can form solids, and its carbon graphite, with no barrier": [0, 0, 0.01, 0.0098, 0, 0, 0], "C left in broken ligands by its first dose": [0.0058, 0.12, 1.7, 1.8, 1.6], "at_50_°C_where_the_cycles_give_no_growth": {"left_on_each_nm2": {"Si*": 13, "CoCl2*": 3.7}, "most_limiting_step": "CoCl* → Co* + Cl*, in the dose and purge of H2. Its barrier on the bare face is 0.79 eV. Made ten times faster both ways, it raises the growth a few cycles later from 0.062 to 0.15, the most of 13 tried that pile up no residue. Over the last 20 of 200 more cycles the mean growth is 0.15 with that haste, and 0.062 without. It makes a bare adatom, which real growth may not need."}}, "RPBE": {"outcomes": {"50 °C": "self-limited growth; a dose converts or removes nearly all of the main solid within reach, so the amounts may depend on that assumed depth", "75 to 125 °C": "self-limited growth, off the film's composition", "150 to 650 °C": "self-limited growth, off the film's composition; a dose converts or removes nearly all of the main solid within reach, so the amounts may depend on that assumed depth"}, "°C": [100, 150, 200, 250, 300, 350, 400], "Co in a cycle": [7.2, 13, 13, 11, 12, 15], "Si in a cycle": [14, 26, 25, 23, 24, 30, 32], "Co from the precursor alone, with no sink for its carbon": [0, 0, 0, 0, 0.01, 0, 0], "Co from the precursor alone, if its residues can form solids, and its carbon graphite, with no barrier": [0, 0, 0, 0, 0.01, 0, 0], "C left in broken ligands by its first dose": [0, 0, 0, 0, 0, 0, 0]}, "rev-vdW-DF2, if every adsorbate crowds every other": {"50 to 100 °C": "no growth of CoSi", "125 °C": "self-limited growth, off the film's composition", "150 to 500 °C": "no growth of CoSi", "525 to 650 °C": "no growth of CoSi; the precursor by itself deposits more if its residues can form Co3C (which is unstable to its elements at 300 °C, and so stands for an impure film)"}, "rev-vdW-DF2, if a metal atom can join or leave the film with one halogen, as at a kink": {"50 to 100 °C": "self-limited growth, off the film's composition", "125 °C": "self-limited growth, off the film's composition, with solid SiC favoured", "150 °C": "self-limited growth, off the film's composition, with solid Si3N4 favoured", "175 °C": "self-limited growth, off the film's composition, with solid SiC favoured; a dose converts or removes nearly all of the main solid within reach, so the amounts may depend on that assumed depth", "200 to 350 °C": "self-limited growth, off the film's composition; a dose converts or removes nearly all of the main solid within reach, so the amounts may depend on that assumed depth", "375 to 650 °C": "unlimited growth, off the film's composition, with solid C favoured; a dose converts or removes nearly all of the main solid within reach, so the amounts may depend on that assumed depth"}}, "one_simulated_cycle": {"about": "Cycle 6 of rev-vdW-DF2's simulation at 250 °C, on each nm². Only the largest amounts are given.", "doses": [{"dose": "Co(tmeda)Cl2", "gases_given_off_less_taken_up": {"Co(tmeda)Cl2(g)": -14, "tmeda(g)": 14, "SiHCl3(g)": 3.9, "H2(g)": 2.2, "SiCl2(g)": 0.8, "HCN(g)": 0.53, "C2H4(g)": 0.33}, "left_after_its_purge": {"SiCl3*": 3.3, "CoCl2*": 2.4, "C2*": 0.54, "CHNC*": 0.51, "Cl*": 0.5, "CCHNC*": 0.23}, "change_in_solids": {"CoSi(s)": 16, "CoSi2(s)": -5.0, "Co2Si(s)": 0.63}}, {"dose": "SiH4", "gases_given_off_less_taken_up": {"H2(g)": 79, "SiH4(g)": -40, "SiCl2(g)": 3.8, "SiHCl3(g)": 1.8, "HCN(g)": 0.85, "C2H4(g)": 0.11, "SiH3Cl(g)": 0.021}, "left_after_its_purge": {"Si*": 15, "Cl*": 2.2, "C2*": 0.93}, "change_in_solids": {"CoSi2(s)": 19, "CoSi(s)": -16, "Co2Si(s)": -0.63}}, {"dose": "H2", "gases_given_off_less_taken_up": {"H2(g)": -4.0, "SiH3Cl(g)": 0.93, "C2H4(g)": 0.89, "CH4(g)": 0.037, "C2H6(g)": 0.035, "HCN(g)": 0.02}, "left_after_its_purge": {"Si*": 14}, "change_in_solids": {}}]}, "simulated_window_up_to_400_°C": {"rev-vdW-DF2": "none", "r²SCAN+rVV10": "none", "optB88-vdW": "none", "RPBE": "50 °C", "agreement": "The functionals disagree on whether there is one.", "rev-vdW-DF2, if every adsorbate crowds every other": "none", "rev-vdW-DF2, if a metal atom can join or leave the film with one halogen, as at a kink": "none", "what the precursor's own deposition leaves of each window if its carbon can also become graphite with no barrier": {"RPBE": "50 °C"}, "self-limited growth, without the window's other conditions": {"rev-vdW-DF2": "100 to 375 °C", "r²SCAN+rVV10": "125 to 400 °C", "optB88-vdW": "75 to 350 °C", "RPBE": "50 to 400 °C"}}}